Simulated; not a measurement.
{"formula": "Y6WO12", "space_group": "R-3", "property": "point defect", "of": {"defect": "N on O's site", "site": ["O", "18f", 0.0374, 0.1824, 0.8878]}, "method": {"name": "HSE06 supercell at one k-point, with the atoms held where r²SCAN left them after a search in PBEsol, and corrected for its size", "program": "VASP 6.6.1, with our DFT code for the band gap and the permittivities, and pydefect 0.10.1 for the correction", "known_error": "Only two deep acceptors' levels were checked, which were 0.06 and 0.13 eV deeper than measured."}, "notes": ["Only the nearest neighbours are listed, so longer bonds may be left out.", "The remaining notes are on the crystal's structure and ground state.", "In a wide-gap oxide of Ti, V, Nb, Ta, Mo or W, the gap in r²SCAN is typically 0 to 15% below the measured edge of absorption, by our tests."], "caution": "Some of these results are doubtful; see the notes after them.", "structure": {"cell": {"a": 9.762, "c": 9.324}, "sites": [["Y", "18f", 0.0419, 0.2545, 0.6439], ["W", "3a", 0, 0, 0], ["O", "18f", 0.0318, 0.2234, 0.4002], ["O", "18f", 0.0374, 0.1824, 0.8878]], "relaxed_in": "r²SCAN", "starting_structure": "a measured one from the Crystallography Open Database"}, "values": {"host_band_gap_eV": 4.53, "stable_charges": null, "transition_levels": [{"charges": "+3/+2", "above_valence_band_eV": 0.81, "below_conduction_band_eV": 3.72}, {"charges": "+2/-1", "above_valence_band_eV": null, "below_conduction_band_eV": null}]}, "ground_state": {"method": "r²SCAN", "program": "our DFT code", "energy_above_hull_meV_per_atom": 0, "magnetic_order": "none"}, "notes_on_the_results": {"notes": ["Charges from +3 to −1 were calculated, in a supercell of 76 atoms whose images lie 9.8 Å apart. There, at one mean-value k-point, away from Γ, VASP relaxed 16 defect structures with PBEsol, and then, with r²SCAN, the best at each charge that the defect held. A relaxation stops, often at its first step in the second functional, once it is predicted to gain under 4 meV more in the first or 8 meV in the second, and that gain is counted. One that runs out of steps may have up to 50 meV left. The size correction (after Kumagai and Oba) uses a static permittivity of 17 to 25 by axis. Of two sites it is on the one that is lowest at a charge of −1, by 1.51 eV in PBEsol. Its other charges were started only there, and on another site its levels may differ.", "VASP then ran HSE06 on six of the defect's structures and on the perfect cell, with the atoms held. Those are the states that were stable in r²SCAN or might become so, and the hybrid hasn't tested any other charge. The valence-band top is the perfect cell's highest level, moved by r²SCAN's step from its k-point to the true top, and the gap of 4.5 eV is HSE06's by our DFT code. These values leave out spin–orbit coupling, which narrows the ground state's gap by 0.09 eV.", "The study in r²SCAN has these doubts. The closed shell at a charge of +1 came out unstable beside a stable open one, from whose structure it wasn't started. So a lower form or spin of it may have been missed, and its energy and levels aren't settled. The hybrid ran only on its structures, so a level beside a charge of +1 isn't settled here either.", "As the Fermi level rises through the gap, the defect's charge seems to go from +3 to +2, then −1. (+3/+2) lies 0.81 eV above the valence-band top and 3.72 eV below the conduction-band bottom. (+2/−1) isn't settled, and came out 1.66 eV above the valence-band top and 2.88 eV below the conduction-band bottom. It takes more than one electron at once (negative U), and there the charge +1 lies 0.42 eV higher and 0 lies 0.39 eV higher.", "Counting from the valence-band top, the study from r²SCAN's energies, in the same gap, has (+3/+2) at 0.61 eV; (+2/−1) at 1.54 eV. Not all of that study's levels are settled.", "At a charge of −1, it has 1 W at 1.80 Å and 2 Y at 2.37 to 2.46 Å, where O had 1 W at 1.94 Å and 2 Y at 2.37 to 2.42 Å. At a charge of +2, with one unpaired electron and 61% of the atoms' spin on one N, it has 1 O at 1.36 Å, 1 W at 2.02 Å and 1 Y at 2.35 Å, where O had 1 W at 1.94 Å and 2 Y at 2.37 to 2.42 Å (of which 1 Y is now 3.66 Å away), and lies 1.4 Å off the site. At a charge of +3, it has 2 O at 1.40 to 1.49 Å, 1 W at 1.98 Å and 1 Y at 2.45 Å, where O had 1 W at 1.94 Å and 2 Y at 2.37 to 2.42 Å (of which 1 Y is now 3.94 Å away), and lies 1.5 Å off the site.", "At a charge of 0, HSE06 leaves a force of 1.1 eV/Å, net of any in the perfect cell, on an atom of a localised state that misses being stable by 0.39 eV, so that state might gain up to some tenths of an eV by relaxing.", "In the study in r²SCAN, the last hole at a charge of +3 is bound hardly more deeply, if at all, than one that traps itself in the perfect crystal, which gains 0.74 eV with its self-interaction avoided. So it may belong or pass to the host, and that charge may not be stable. In such a compound of W, HSE06's gap may be too wide as well as too narrow, and the levels' depths err with it."]}, "run_times": {"this_property": ["Our DFT code, r²SCAN single point (19 atoms, 54 k-points): 8 s on 4 vCPUs (Intel Xeon).", "Our DFT code, HSE06 single point with band energies (19 atoms, 3×3×3 k-mesh, bands at 4 k-points): 59 s on 16 vCPUs (AMD EPYC).", "Our DFT code, r²SCAN single point with band energies (19 atoms, 100 k-points, bands at 4 k-points): 12 s on 4 vCPUs (AMD EPYC).", "Our DFT code, r²SCAN DFPT Γ-point phonons, permittivity and Born charges with their ground state (19 atoms, 54 k-points, further k-points of its own for the field's response): 30 s on 16 vCPUs (AMD EPYC).", "pydefect, finite-size charge corrections, 30 runs: 2 to 3 s each on 4 vCPUs, summing to 68 s.", "Its runs, timed or not, include those on the perfect crystal, and the semilocal search for the defect's structures."]}}